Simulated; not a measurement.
{"formula": "LuPdCuCd", "space_group": "F-43m", "property": "plasma frequency and Fermi velocity", "method": {"name": "r²SCAN", "program": "The DFT code and BoltzTraP2 26.3.1", "known_error": "In our tests on 28 metals, its plasma frequencies missed the measured ones by 13% in the median and were mostly too high, most of all in the magnets Fe and FeSn, at 1.7 and 2.6 times the measured."}, "notes": ["BoltzTraP2 interpolated the bands from 104 irreducible k-points. The sums over the Fermi surface are at 300 K, without spin–orbit coupling. The plasma frequency is Drude's, unscreened. All electrons are taken to have one mean free path λ, which isn't calculated. Correlations that make electrons heavier are left out."], "values": {"plasma_frequency_eV": 6.65, "rms_fermi_velocity_1e5_m_per_s": 7.95, "resistivity_times_mean_free_path_1e-16_ohm_m2": 9.2}, "structure": {"cell": {"a": 6.585}, "sites": [["Lu", "4a", 0, 0, 0], ["Pd", "4c", 0.25, 0.25, 0.25], ["Cu", "4d", 0.75, 0.75, 0.75], ["Cd", "4b", 0.5, 0.5, 0.5]], "relaxed_in": "r²SCAN", "starting_structure": "a calculated one from the Open Quantum Materials Database"}, "ground_state": {"method": "r²SCAN", "program": "dft", "energy_above_hull_meV_per_atom": 82, "magnetic_order": "none"}, "notes_on_the_results": {"notes": ["On their own k-mesh, these sums have 0.48 states per eV and atom at the Fermi level."]}, "run_times": {"this_property": ["r²SCAN single point with band energies, 3 runs (4 atoms, 9×9×9 k-mesh): from 12 s (bands at 45 k-points) to 30 s (bands at 320 k-points) on 4 vCPUs (Intel Xeon), summing to 59 s.", "BoltzTraP2, band interpolation and Boltzmann transport, 2 runs (4 atoms, 4 bands): 8 s (104 irreducible k-points) and 9 s (45 irreducible k-points) on 4 vCPUs (Intel Xeon).", "Together these used 5.1 vCPU-minutes."]}}